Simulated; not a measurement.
{"formula": "C17H19ClN2S", "space_group": "Pc", "property": "band gap", "method": {"name": "HSE06, without phonons or spin–orbit coupling, but for the values that name the coupling", "program": "dft", "known_error": "In our tests on crystals of molecules or rare-gas atoms, HSE06's gap was 2 to 4.6 eV narrower than our G₀W₀'s and 3.8 narrower than one measured band gap, though 0.3 above one edge of absorption."}, "notes": ["Coordinates of k are in the reciprocal axes of the conventional cell."], "structure": {"cell": {"a": 8.944, "b": 9.21, "c": 11.276, "beta": 123.24}, "sites": [["C", "2a", 0, 0.0246, 0], ["C", "2a", 0.0566, 0.1651, 0.9976], ["C", "2a", 0.0643, 0.0387, 0.6322], ["C", "2a", 0.1659, 0.2419, 0.1217], ["C", "2a", 0.1778, 0.0366, 0.2577], ["C", "2a", 0.2266, 0.1792, 0.2533], ["C", "2a", 0.3347, 0.3479, 0.7825], ["C", "2a", 0.3407, 0.2717, 0.3825], ["C", "2a", 0.3494, 0.3193, 0.9093], ["C", "2a", 0.368, 0.226, 0.5222], ["C", "2a", 0.456, 0.3504, 0.6286], ["C", "2a", 0.4768, 0.318, 0.768], ["C", "2a", 0.5064, 0.2603, 0.0235], ["C", "2a", 0.6329, 0.2588, 0.8821], ["C", "2a", 0.6484, 0.2302, 1.0096], ["C", "2a", 0.6845, 0.3727, 0.5662], ["C", "2a", 0.8675, 0.0508, 0.3641], ["H", "2a", 0.0241, 0.1488, 0.637], ["H", "2a", 0.2011, 0.3533, 0.1157], ["H", "2a", 0.2127, 0.3938, 0.693], ["H", "2a", 0.2251, -0.0158, 0.3585], ["H", "2a", 0.2375, 0.2067, 0.506], ["H", "2a", 0.2385, 0.3453, 0.9193], ["H", "2a", 0.2852, 0.3815, 0.3577], ["H", "2a", 0.3669, 0.4445, 0.5815], ["H", "2a", 0.4475, 0.1266, 0.564], ["H", "2a", 0.5183, 0.2396, 0.123], ["H", "2a", 0.7148, 0.4494, 0.7423], ["H", "2a", 0.7451, 0.2371, 0.8732], ["H", "2a", 0.7727, 0.1867, 0.098], ["H", "2a", 0.7335, 0.0428, 0.3445], ["H", "2a", 0.8806, 0.4233, 0.5319], ["H", "2a", 0.9184, 0.4738, 0.6982], ["H", "2a", 0.8631, 0.0004, 0.2746], ["H", "2a", 0.8974, 0.1662, 0.3667], ["H", "2a", 1.0096, 0.217, 0.8965], ["N", "2a", 0.6294, 0.3899, 0.6529], ["N", "2a", 0.8457, 0.4175, 0.6047], ["S", "2a", 0.5592, 0.2861, 0.4031], ["Cl", "2a", 0.9806, 0.4427, 0.3988]], "relaxed_in": "r²SCAN+rVV10", "starting_structure": "a measured one from the Crystallography Open Database"}, "values": {"band_gap_eV": 5.09, "gap_type": "direct", "valence_top_at": "zone-boundary point k = (0.5, 0, 0)", "conduction_bottom_at": "zone-boundary point k = (0.5, 0, 0)", "least_direct_gap_eV": 5.09, "band_gap_with_spin_orbit_eV": 5.09}, "ground_state": {"method": "r²SCAN+rVV10", "program": "dft", "energy_above_hull_meV_per_atom": 145, "band_gap_eV": 4.29, "magnetic_order": "none"}, "notes_on_the_results": {"notes": ["Spin–orbit coupling doesn't change the gap in r²SCAN on this structure, and so is taken not to change HSE06's.", "The remaining notes are on the crystal's structure and ground state.", "Its volume ends 6% smaller than in the measured structure from which it began. The calculation leaves out thermal and zero-point expansion."]}, "run_times": {"this_property": ["HSE06 single point with band energies (80 atoms, 12 k-points, bands at 7 k-points): 45 s on 32 vCPUs (Intel Xeon).", "r²SCAN single point, 2 runs (80 atoms): 14 s (18 k-points) and 39 s (48 k-points) on 16 vCPUs.", "r²SCAN single point with band energies, 2 runs (80 atoms, 18 k-points): 25 s (bands at 15 k-points) and 54 s (bands at 60 k-points) on 16 vCPUs (AMD EPYC).", "r²SCAN+SOC single point with band energies (80 atoms, 18 k-points, with a search for the band edges over many further k-points): 2.8 min on 16 vCPUs (AMD EPYC).", "Together these used 1.7 vCPU-hours.", "Of these, the runs added for a study of the band edges with spin–orbit coupling (methods run: r²SCAN, r²SCAN+SOC) used 79 vCPU-minutes.", "A calculation may also rest on runs that weren't added for it."]}}